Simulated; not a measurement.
{"formula": "MgGa6Sn", "space_group": "P4/mmm", "property": "electric field gradients and quadrupole couplings", "method": {"name": "r²SCAN", "program": "dft", "known_error": "In our tests on 74 crystals, 83 quadrupole couplings of various elements lay typically 10% from the measured ones, and within 25% four times in five, though small ones can be far off."}, "notes": ["The gradients are for atoms at rest. Vzz is the tensor's principal value of largest size. A coupling is the size of eQVzz/h, for the isotope's tabulated quadrupole moment Q (Stone, IAEA, INDC(NDS)-0833, 2021). A site's number counts its element's sites in the structure's order.", "Spin–orbit coupling is left out, which can move the gradients at and beside Sn. In our tests it moved some heavy elements' by next to nothing, and Bi's in Bi₂Se₃ by over half.", "The remaining notes are on the crystal's structure and ground state.", "r²SCAN puts grey tin, the reference for Sn, about 0.1 eV per atom too far below white tin, the metal (against the real difference in Mehl et al., arXiv:2010.07168). So a metal's formation energy can be about 0.1 eV too high for each Sn atom, as our fit to measured intermetallics also finds, with a wide scatter. That changes its energy above the hull only where elemental Sn is a competing phase."], "caution": "Some of these results are doubtful; see the notes after them.", "values": {"sites": {"Mg": {"Vzz_1e21_V_per_m2": 0.16, "asymmetry": 0.0, "isotope": "25Mg", "quadrupole_coupling_size_MHz": 0.754, "highest_NQR_line_MHz": 0.226}, "Ga1": {"Vzz_1e21_V_per_m2": 4.51, "asymmetry": 0.0, "Vzz_axis": "along c", "isotope": "69Ga", "quadrupole_coupling_size_MHz": 18.6, "highest_NQR_line_MHz": 9.31}, "Ga2": {"Vzz_1e21_V_per_m2": 3.83, "asymmetry": 0.0, "Vzz_axis": "along c", "isotope": "69Ga", "quadrupole_coupling_size_MHz": 15.8, "highest_NQR_line_MHz": 7.91}, "Ga3": {"Vzz_1e21_V_per_m2": -1.59, "asymmetry": 0.5, "Vzz_axis": "at right angles to c", "isotope": "69Ga", "quadrupole_coupling_size_MHz": 6.57, "highest_NQR_line_MHz": 3.42}, "Sn": {"Vzz_1e21_V_per_m2": 8.67, "asymmetry": 0.0}}}, "structure": {"cell": {"a": 4.111, "c": 9.098}, "sites": [["Mg", "1a", 0, 0, 0], ["Ga", "1c", 0.5, 0.5, 0], ["Ga", "1d", 0.5, 0.5, 0.5], ["Ga", "4i", 0, 0.5, 0.2332], ["Sn", "1b", 0, 0, 0.5]], "relaxed_in": "r²SCAN", "starting_structure": "a calculated one from the Alexandria database"}, "ground_state": {"method": "r²SCAN", "program": "dft", "energy_above_hull_meV_per_atom": 154, "magnetic_order": "none"}, "notes_on_the_results": {"notes": ["At Ga3, a coarser mesh of k-points changes the gradient by 7%.", "By Löwdin's projections, Ga1's p orbital along the axis of Vzz holds 0.60 electrons, and the two across it 0.81 each on average; Ga2's p orbital along the axis of Vzz holds 0.53 electrons, and the two across it 0.62 each on average; Ga3's p orbital along the axis of Vzz holds 0.69 electrons, and the two across it 0.63 each on average. These counts move charge from anions to cations, so they compare only between sites with like neighbours, and to about 0.03 electron. In our tests such counts followed large changes of a gradient, but not always those of about 10%.", "At Mg and Sn, a coarser mesh of k-points may change the gradient by up to a quarter, or by 0.04 × 10²¹ V/m² where it is small."]}, "run_times": {"this_property": ["r²SCAN single point with electric field gradients (8 atoms, 2,700 k-points): 15 s on 16 vCPUs (Intel Xeon).", "r²SCAN single point with electric field gradients (8 atoms, 1,210 k-points): 19 s on 4 vCPUs (AMD EPYC).", "r²SCAN single point (8 atoms, 576 k-points): 22 s on 4 vCPUs (Intel Xeon).", "Together these used 6.7 vCPU-minutes."]}}